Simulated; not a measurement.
{"formula": "K2Be3Se4", "space_group": "P2/c", "property": "spin–orbit splittings at the band edges", "method": {"name": "r²SCAN with spin–orbit coupling", "program": "dft", "known_error": "In our tests on 11 semiconductors with no atom heavier than tellurium, r²SCAN's split-off energies were typically 5% under the measured ones (in Carrier and Wei, arXiv:cond-mat/0403409), while its gaps are usually too narrow, and its spin splittings have had only one test against measurement (Sakano et al., arXiv:1205.3005)."}, "notes": ["The bands, and so the gap, were made self-consistent with spin–orbit coupling, with no atom moved.", "The crystal has an inversion, which with time reversal keeps every level twofold, so no band's spins are split.", "Coordinates of k are in the reciprocal axes of the conventional cell.", "The remaining notes are on the crystal's structure and ground state.", "The gap in r²SCAN is typically 20 to 30% too narrow, by our tests."], "structure": {"cell": {"a": 7.208, "b": 5.452, "c": 10.754, "beta": 111.86}, "sites": [["K", "2a", 0, 0, 0], ["K", "2e", 0, 0.4841, 0.25], ["Be", "2f", 0.5, 0.7495, 0.25], ["Be", "4g", 0.5001, 0.2498, 0.0134], ["Se", "4g", 0.3117, 0.0217, 0.8336], ["Se", "4g", 0.312, 0.4796, 0.5726]], "relaxed_in": "r²SCAN", "starting_structure": "a guess, made by putting other elements into another crystal's structure, and relaxing or resizing it with learned potentials"}, "values": {"r²SCAN_gap_without_the_coupling_eV": 3.58, "r²SCAN_gap_with_the_coupling_eV": 3.48, "valence_top_at": "Γ", "conduction_bottom_at": "zone-boundary point k = (0.5, 0, 0)", "valence_spin_splitting_meV": 0, "valence_spin_splitting_coefficient_α_eV_Å": 0, "conduction_spin_splitting_meV": 0, "conduction_spin_splitting_coefficient_α_eV_Å": 0}, "ground_state": {"method": "r²SCAN", "program": "dft", "energy_above_hull_meV_per_atom": 0, "magnetic_order": "none"}, "notes_on_the_results": {"notes": ["Without the coupling, neither edge is a threefold level that lies clear of the other bands, so no split-off energy is given."]}, "run_times": {"this_property": ["r²SCAN+SOC single point with band energies (18 atoms, 36 k-points, with a search for the band edges over many further k-points): 26 s on 16 vCPUs (Intel Xeon)."]}}